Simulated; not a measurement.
{"fragment": "Al(CH3CH(CH2)CH3)3", "formula": "AlC12H27", "abbreviations": {"CH3CH(CH2)CH3": "isobutyl, C4H9"}, "face": "Ni₂Al₃(10-11)", "about": "Part of a network of reactions for the thermal atomic layer deposition of Ni2Al3 on itself. The slab was cut from the crystal at rev-vdW-DF2's lattice (a = 4.023, c = 4.895 Å), and is 8.5 Å thick, with its lowest 56% of atoms held and Al outermost. In rev-vdW-DF2 it had the lowest surface energy of 27 endings of 9 low-index faces that aren't polar, each in its smallest cell, at chemical potentials midway between those of the film's equilibria with its two neighbouring solids. In rev-vdW-DF2's tests of this slab with Cl, CO and an adatom, a finer k-mesh than the energies' moved an energy of adsorption by up to 0.01 eV (0.9%), a wider cell (where the site was the same) by 0.01 eV (0.9%), and more held layers by 0.04 eV (2.9%), where the percentages are of those energies' mean size.", "method": "Plane-wave PAW DFT. rev-vdW-DF2 made the structures and vibrations, from starts that learned potentials proposed, and r²SCAN+rVV10, optB88-vdW and RPBE are single points on those structures. optB88-vdW is close kin to rev-vdW-DF2, so their agreement shows little, and RPBE has no dispersion, so it binds large fragments too weakly. A star marks what is adsorbed. Each fragment is alone in its cell on a clean face, where a film that grows is crowded and rough. Energies are electronic, with no zero-point energy unless they say so. The slab is Al96Ni48, with its lowest 80 atoms held, in a cell of 1.93 nm² by 27.5 Å, with a dipole correction. Its k-mesh is 2×2 shifted for structures and 3×3 for energies, which are extrapolated from a Gaussian smearing of 0.2 eV. Each energy had a search for lower electronic states. rev-vdW-DF2's also tested for a magnet, and the other methods have spin only where it found one. Free molecules and solids were relaxed in rev-vdW-DF2 too, in cells and meshes of their own, and each method has one cutoff for them and the slab. Atoms count as bonded within 1.22 times the sum of their covalent radii plus 0.1 Å, and hollows of different stacking aren't told apart. Wavenumbers are with the slab held still, so by the reduced mass the stretch of a bond to one of its atoms is too low, by up to about half where that atom is much the lighter.", "search": "The learned potential PET-MAD relaxed 112 starts, which were made by bringing the free molecule down onto the face, and as that could put its centre on the slab, 72 more that were docked. It then tried 96 changes to the lowest. Another learned potential relaxed 144 more starts. DFT relaxed 4 of the proposed structures.", "known_errors": ["Against 9 binding energies of H, O and small molecules on Ru, Rh and Ir, derived from measurements, the mean absolute error was 0.33 eV (29% of the mean size) in rev-vdW-DF2, 0.49 (43%) in r²SCAN+rVV10, 0.33 (29%) in optB88-vdW and 0.29 (25%) in RPBE. In rev-vdW-DF2, all of them were too strong. RPBE's error is mostly that of NH₃ and two alkanes, which it binds too weakly or not at all. In rev-vdW-DF2, 7 differences between them of over 0.2 eV (0.61 on average) were 25% off, and 100% had the right sign. So rev-vdW-DF2 missed our pass mark (0.2 eV and 25%, with differences under 50% off and 85% right in sign). Trends between faces are barely tested. No measured case had a halogen, a precursor or a large ligand, or was on Mo or a compound.", "In all 26 whole reactions that were checked against tabulated enthalpies (of metal halides, carbonyls and RuO₄), all four methods put the way from the gaseous precursor to the film too far uphill, by a mean 1.6 to 1.9 eV a molecule (47% to 57% of the mean size). Their spread doesn't show this error, and how it's shared among the steps is unknown.", "A random 75 early fragments were searched again, about three times as hard and from another seed. In rev-vdW-DF2 that found a state over 0.1 eV lower (3% of a mean formation energy) in 6 of them, by at most 0.8 eV. The larger ones among them had had about 50 to 65 starts on PET-MAD, where later ones have 112."], "adsorption_energy_eV": {"reaction": "Al(CH3CH(CH2)CH3)3(g) → Al(CH3CH(CH2)CH3)3*", "rev-vdW-DF2": -1.48, "r²SCAN+rVV10": -1.59, "optB88-vdW": -1.57, "RPBE": 0.3, "range": "1.89 eV, 153% of their mean size (0.11 eV without RPBE)", "signs": "differ, but only by RPBE's"}, "formation_energy_eV": {"reaction": "Al(solid) + 12 CH4(g) → Al(CH3CH(CH2)CH3)3* + 10.5 H2(g)", "rev-vdW-DF2": 6.32, "r²SCAN+rVV10": 7.17, "optB88-vdW": 6.0, "RPBE": 9.95, "range": "3.95 eV, 54% of their mean size (1.17 eV without RPBE)", "signs": "agree"}, "desorption": {"about": "Whole, by detailed balance with an ideal gas, assuming that every collision sticks with no barrier, on 15 sites a nm². It may react sooner. The adsorbate's atoms vibrate harmonically on a rigid slab, with imaginary modes and those under 50 cm⁻¹ raised to that, which understates the entropy of what is loosely bound.", "°C": [200, 300, 400], "rev-vdW-DF2_zero_point_change_on_adsorbing_eV": -0.02, "free_energy_of_adsorption_at_10_Pa_eV": {"rev-vdW-DF2": [-0.03, 0.27, 0.56], "r²SCAN+rVV10": [-0.14, 0.15, 0.45], "optB88-vdW": [-0.12, 0.18, 0.47]}, "log10_rate_constant_per_s": {"rev-vdW-DF2": [3.4, 6.1, 7.9], "r²SCAN+rVV10": [2.2, 5.1, 7.1], "optB88-vdW": [2.4, 5.3, 7.2], "range": [1.2, 1.0, 0.8]}, "unbound_at_this_structure_or_too_weakly_bound_for_a_rate_in": ["RPBE"]}, "in_rev-vdW-DF2": {"bonded": "Al to 3 Al; C to 1 Al", "bonds_to_the_slab_Å": {"Al1–Al(s)": [2.87, 2.9, 3.01], "C28–Al(s)": [2.26]}, "own_bonds_Å": {"Al1–C2": 2.05, "C2–C5": 1.53, "C5–C7": 1.53, "C5–C11": 1.53, "Al1–C15": 2.03, "C15–C18": 1.53, "C18–C20": 1.53, "C18–C24": 1.53, "Al1–C28": 2.21, "C28–C31": 1.55, "C31–C33": 1.53, "C31–C37": 1.53}, "bader_charge_e": -0.62, "bader_charges_e": {"Al1": 1.79, "C2": -0.64, "C5": 0.08, "C7": 0.02, "C11": 0.01, "C15": -0.62, "C18": 0.08, "C20": 0.0, "C24": 0.02, "C28": -0.82, "C31": 0.08, "C33": 0.01, "C37": 0.02}, "work_function_eV": {"clean": 3.88, "with_it": 3.71}, "largest_move_of_a_slab_atom_Å": 0.26, "wavenumbers_cm-1": "30 38 43 52 55 61 77 80 85 94 100 106 128 148 159 177 203 231 239 240 246 251 265 278 297 308 336 363 380 382 397 408 411 497 563 577 581 622 646 796 800 806 882 885 899 921 930 931 938 940 943 978 1004 1009 1041 1047 1057 1138 1140 1146 1147 1150 1169 1185 1189 1222 1259 1275 1280 1295 1300 1314 1330 1341 1342 1350 1355 1359 1366 1376 1390 1423 1425 1427 1430 1433 1435 1442 1444 1446 1446 1449 1450 2693 2726 2768 2856 2873 2884 2901 2914 2916 2918 2920 2922 2923 2926 2932 2944 2973 2977 2979 2982 2983 2988 2988 2993 2993 3000 3007", "poses_and_their_eV_above_it_on_the_structures_mesh": [["Al to 3 Al; C to 1 Al", 0.0], ["Al to 4 Al; C to 1 Al", 0.0]], "structure_Å": "Al1 0.00 0.00 2.32; C2 1.19 1.47 3.09; H3 0.82 1.51 4.14; H4 0.96 2.47 2.68; C5 2.72 1.31 3.15; H6 3.10 1.34 2.10; C7 3.38 2.49 3.88; H8 4.48 2.40 3.87; H9 3.11 3.45 3.41; H10 3.05 2.52 4.93; C11 3.17 -0.02 3.74; H12 2.78 -0.87 3.15; H13 2.80 -0.14 4.77; H14 4.26 -0.10 3.77; C15 -0.23 -1.48 3.69; H16 0.50 -1.24 4.50; H17 -1.23 -1.29 4.13; C18 -0.12 -2.98 3.37; H19 -0.65 -3.17 2.41; C20 1.33 -3.42 3.18; H21 1.83 -2.83 2.38; H22 1.92 -3.26 4.10; H23 1.40 -4.48 2.92; C24 -0.80 -3.85 4.43; H25 -1.86 -3.58 4.53; H26 -0.32 -3.71 5.41; H27 -0.74 -4.92 4.17; C28 -2.09 0.74 2.40; H29 -2.49 -0.27 2.57; H30 -2.91 1.21 1.81; C31 -2.11 1.56 3.71; H32 -1.29 1.23 4.37; C33 -1.94 3.06 3.45; H34 -1.03 3.27 2.87; H35 -1.89 3.62 4.39; H36 -2.80 3.44 2.87; C37 -3.43 1.30 4.46; H38 -4.29 1.60 3.84; H39 -3.54 0.23 4.70; H40 -3.47 1.86 5.40; Al(s) 0.96 1.55 -0.08; Al(s) -1.70 0.97 0.18; Al(s) 1.38 -1.10 0.06"}, "doubts": ["Some of these results are doubtful; see the notes after them."], "notes_on_the_results": {"doubts": ["In DFT 2 of its 4 starts didn't stay whole, and the lowest of those became Al(CH3CH(CH2)CH3)2* + CH3CH(CH2)CH3*, so this minimum may be a high and short-lived one, whose energy is no guide to how strongly the face binds it."]}, "run_times": ["a search for a fragment's poses with the learned potential PET-MAD (184 atoms): 4,684 s on 16 vCPUs (Intel Xeon).", "relaxations with a learned potential, and not DFT (184 atoms): 51 s on one shared H100.", "rev-vdW-DF2 relaxation of a slab, 5 runs (144 to 184 atoms): 128 to 1,675 s each on 16 vCPUs (AMD EPYC, Intel Xeon).", "rev-vdW-DF2 single point on a slab, with a search for lower electronic states, 2 runs (144 atoms): 99 to 707 s each on 16 vCPUs (AMD EPYC, Intel Xeon).", "r²SCAN+rVV10 single point on a slab, with a search for lower electronic states, 2 runs (144 to 184 atoms): 380 to 666 s each on 16 vCPUs (Intel Xeon).", "optB88-vdW single point on a slab, with a search for lower electronic states, 2 runs (144 to 184 atoms): 102 to 113 s each on 16 vCPUs (AMD EPYC).", "RPBE single point on a slab, with a search for lower electronic states, 2 runs (144 to 184 atoms): 76 to 82 s each on 16 vCPUs (AMD EPYC).", "a run of the DFT code that needed more memory, 2 runs (184 atoms): 437 to 516 s each on 16 vCPUs (Intel Xeon).", "rev-vdW-DF2 single point on a slab, with a search for lower electronic states, 2 runs (184 atoms): 343 to 413 s each on 32 vCPUs (AMD EPYC).", "rev-vdW-DF2 force constants of an adsorbate by finite differences in the DFT code, 7 runs (184 atoms): 1,210 to 4,393 s each on 16 vCPUs (AMD EPYC, Intel Xeon)."]}